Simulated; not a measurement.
{"formula": "CaF2", "space_group": "Pnma", "property": "point defect", "of": {"defect": "Na on Ca's site"}, "method": {"name": "DD-RSH-CAM supercell at one k-point, with the atoms held where r²SCAN left them after a search in PBEsol, and corrected for its size", "program": "VASP 6.6.1, with our DFT code for the band gap and the permittivities, and pydefect 0.10.1 for the correction", "known_error": "Four deep acceptors' levels were 0.4 to 1.2 eV deeper than measured."}, "notes": ["Charges from +3 to −1 were calculated, in a supercell of 72 atoms whose images lie 9.8 Å apart. There, at one mean-value k-point, away from Γ, VASP relaxed 16 defect structures with PBEsol, and then, with r²SCAN, the best at each charge that the defect held. A relaxation stops, often at its first step in the second functional, once it is predicted to gain under 4 meV more in the first or 8 meV in the second, and that gain is counted. One that runs out of steps may have up to 50 meV left. The size correction (after Kumagai and Oba) uses a static permittivity of 10.0 to 11.6 by axis.", "VASP then ran DD-RSH-CAM on four of the defect's structures and on the perfect cell, with the atoms held. Those are the states that were stable in r²SCAN or might become so, and the hybrid hasn't tested any other charge. The valence-band top is the perfect cell's highest level, moved by r²SCAN's step from its k-point to the true top, and the gap of 13.6 eV is DD-RSH-CAM's by our DFT code. DD-RSH-CAM's share of exact exchange falls from 100% at short range to 43% at long range, which is the inverse of the crystal's electronic permittivity, and is half way between at 0.3 Å.", "This Na has no valence electron left to give once the defect's charge is −1, so at +1 the further holes are on the host's atoms. Only the nearest neighbours are listed, so longer bonds may be left out.", "The remaining notes are on the crystal's structure and ground state.", "A real form can lie above another if it is made at high pressure or temperature. DFT can also misrank two forms, as r²SCAN puts rutile above anatase, and hcp Co above bcc.", "The gap of a halide in r²SCAN is typically 25 to 35% too narrow, by our tests."], "caution": "Some of these results are doubtful; see the notes after them.", "values": {"host_band_gap_eV": 13.63, "stable_charges": [1, 0, -1], "further_charges_may_be_stable": true, "transition_levels": [{"charges": "+1/0", "above_valence_band_eV": 1.48, "below_conduction_band_eV": 12.14}, {"charges": "0/-1", "above_valence_band_eV": 3.61, "below_conduction_band_eV": 10.01}]}, "structure": {"cell": {"a": 5.927, "b": 3.563, "c": 6.972}, "sites": [["Ca", "4c", 0.2492, 0.25, 0.111], ["F", "4c", 0.3573, 0.25, 0.426], ["F", "4c", 0.479, 0.25, 0.8355]], "relaxed_in": "r²SCAN", "starting_structure": "a calculated one from the Materials Project"}, "ground_state": {"method": "r²SCAN", "program": "our DFT code", "energy_above_hull_meV_per_atom": 35, "magnetic_order": "none"}, "notes_on_the_results": {"notes": ["As the Fermi level rises through the gap, the defect's charge goes from +1 to 0, then −1. (+1/0) lies 1.48 eV above the valence-band top and 12.14 eV below the conduction-band bottom. (0/−1) lies 3.61 eV above the valence-band top and 10.01 eV below the conduction-band bottom.", "Counting from the valence-band top, the study from r²SCAN's energies, in HSE06's gap of 10.0 eV, has (0/−1) at 2.53 eV. That puts (0/−1) 7.49 eV below HSE06's conduction-band bottom. That study's energy at a charge of 0 isn't plain r²SCAN's, whose self-interaction tends to spread a carrier. The trapped hole's energy is taken from its orbital, as calculated in the same structure without that carrier.", "At a charge of −1, it has 9 F at 2.27 to 2.90 Å, where Ca had 9 F at 2.29 to 2.73 Å. At a charge of 0, with one unpaired electron and 98% of the atoms' spin on two F, it has 8 F at 2.21 to 2.87 Å, where Ca had 9 F at 2.29 to 2.73 Å (of which 1 F is now 2.89 Å away), and lies 0.3 Å off the site. At a charge of +1, it has 7 F at 2.11 to 2.84 Å, where Ca had 9 F at 2.29 to 2.73 Å (of which 2 F are now 2.65 to 3.16 Å away), and lies 0.4 Å off the site, and 2 F atoms have moved 0.9 Å off their sites, and two F have formed a bond of 1.66 Å.", "At a charge of +1, DD-RSH-CAM leaves a force of 3.2 eV/Å, net of any in the perfect cell, on an atom, so that state might gain up to some tenths of an eV by relaxing. With self-interaction taken out, the study in r²SCAN traps a hole 2.53 eV from the valence-band top, at a charge of 0. Methods can differ by half an eV or more on such a carrier, even on one structure.", "No starting structure put a second hole into the first one's distortion, so a state with two may lie lower than any here, which would deepen its level or add one.", "In the study in r²SCAN, the last hole at a charge of +1 is bound hardly more deeply, if at all, than one that traps itself in the perfect crystal, which gains 1.85 eV with its self-interaction avoided. So it may belong or pass to the host, and that charge may not be stable. In our tests on seven alkali halides, DD-RSH-CAM's gap was within 0.45 eV of the measured one in five, and 0.8 and 1.3 eV too wide in the two fluorides. So this gap may be too wide, and levels may lie nearer one edge or both than is given.", "The remaining notes are on the crystal's structure and ground state.", "The crystal lies 35 meV per atom above another structure of this formula, a measured one (COD 2300449) in space group Fm-3m."]}, "run_times": {"this_property": ["Our DFT code, r²SCAN DFPT permittivity and Born charges with their ground state (12 atoms, 60 k-points, further k-points of its own for the field's response): 5 s on 16 vCPUs (AMD EPYC).", "Our DFT code, RPA@r²SCAN dielectric matrix at one q-point with its ground state (12 atoms, 4 k-points, 1,322 empty bands, 150 eV screening cutoff): 22 s on 16 vCPUs (AMD EPYC).", "Our DFT code, DD-RSH-CAM single point (12 atoms, 32 k-points): 18 s on 16 vCPUs (AMD EPYC).", "Our DFT code, r²SCAN single point (12 atoms, 60 k-points): 6 s on 4 vCPUs (AMD EPYC).", "Our DFT code, HSE06 single point (12 atoms, 32 k-points): 14 s on 16 vCPUs (AMD EPYC).", "Our DFT code, r²SCAN single point with band energies (12 atoms, 160 k-points, bands at 4 k-points): 9 s on 4 vCPUs (AMD EPYC).", "Our DFT code, r²SCAN DFPT Γ-point phonons, permittivity and Born charges with their ground state (12 atoms, 60 k-points, further k-points of its own for the field's response): 15 s on 16 vCPUs (AMD EPYC).", "pydefect, finite-size charge corrections, 28 runs: 2 to 3 s each on 4 vCPUs, summing to 67 s.", "Its runs, timed or not, include those on the perfect crystal, and the semilocal search for the defect's structures."]}}